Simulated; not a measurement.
{"formula": "Y2Co3Al", "space_group": "R-3m", "property": "magnetic ordering temperature, exchange couplings and magnons", "method": {"name": "r²SCAN linear response, with a classical Monte Carlo", "program": "The DFT code and UppASD 6.0.2"}, "notes": ["The spins are turned slightly, with all the electrons free to relax, and the energy is mapped on E = −Σ J e·e over pairs of unit vectors, so a positive J favours parallel spins.", "The Curie–Weiss temperature is much rougher than an ordering temperature, and can have the wrong sign where couplings compete.", "A coupling's neighbours are the number of such pairs that an atom of its first site has, on average.", "The remaining notes are on the crystal's structure and ground state.", "r²SCAN puts the magnetic metals Cr, Fe and Co too low in energy beside many of their compounds, so one that has been made can seem unstable, most of all where that element is among its competing phases.", "r²SCAN can give a metal moments that are too large, or that the real one lacks, and can choose the wrong order."], "structure": {"cell": {"a": 5.162, "c": 13.11}, "sites": [["Y", "6c", 0, 0, 0.3823], ["Co", "9d", 0.5, 0, 0.5], ["Al", "3a", 0, 0, 0]], "relaxed_in": "r²SCAN", "starting_structure": "a calculated one from the Materials Project"}, "values": {"curie_temperature_K": 806, "mean_field_temperature_K": 1260, "curie_weiss_temperature_K": 1260, "model_keeps_the_order": true, "magnon_bandwidth_meV": 759, "spin_wave_stiffness_meV_Å2": 648, "exchange_stiffness_pJ_per_m": 10, "mean_spins_with_what_they_induce_μB": {"Co": 1.31}, "chief_couplings": [{"pair": "Co–Co", "distance_Å": 2.58, "neighbours": 4, "J_meV": 69.3}, {"pair": "Co–Co", "distance_Å": 4.47, "neighbours": 4, "J_meV": 3.0}, {"pair": "Co–Co", "distance_Å": 4.62, "neighbours": 4, "J_meV": -2.7}, {"pair": "Co–Co", "distance_Å": 5.16, "neighbours": 4, "J_meV": 2.9}, {"pair": "Co–Co", "distance_Å": 5.16, "neighbours": 2, "J_meV": -0.3}, {"pair": "Co–Co", "distance_Å": 5.29, "neighbours": 2, "J_meV": 10.0}, {"pair": "Co–Co", "distance_Å": 5.29, "neighbours": 4, "J_meV": 1.3}, {"pair": "Co–Co", "distance_Å": 5.89, "neighbours": 8, "J_meV": 1.2}]}, "ground_state": {"method": "r²SCAN", "program": "dft", "energy_above_hull_meV_per_atom": 48, "magnetic_order": "ferromagnetic"}, "notes_on_the_results": {"notes": ["In this calculation it is a metal. The moment on Y (0.35 μB) counts as induced, and not as a spin. Induced moments are by Hirshfeld's partitioning.", "All of one atom's couplings add up to: Co +327 meV. The model fades them out between 12 and 24 Å, and each sum is of the faded ones, though the chief couplings are given whole.", "In the model this order is stable against every small turn, so no spiral, canting or other order lies lower.", "The magnons are from linear spin-wave theory without anisotropy. Their stiffness is the geometric mean of three principal values that run from 240 to 1100 meV Å². The higher magnons would be broadened by the electrons' spin flips.", "The response is on a k-mesh of 1,024 points, with a smearing of 0.1 eV.", "A metal's distant couplings converge slowly. In our test on 142 metals of up to 16 atoms, by the force theorem, a k-mesh 1.5 times as fine, with the couplings faded out by 36 Å, changed the mean-field temperature by a median 1%. It changed those stiffnesses and magnon speeds that we would give as values by a median 3%, and one in ten by over 14%, and it reversed the order's stability against small turns in 9 of the metals."]}, "run_times": {"this_property": ["r²SCAN single point (6 atoms, 162 k-points, spin-polarised, light settings): 7 s on 4 vCPUs (Intel Xeon).", "r²SCAN single point with exchange couplings (6 atoms, 1,024 k-points, spin-polarised): 6.7 min on 4 vCPUs (Intel Xeon).", "UppASD, classical Heisenberg Monte Carlo temperature scan with the model's ground state and spin waves (3 spins and 2,583 couplings per cell, supercells of some thousands of spins): 6.9 min on 4 vCPUs (AMD EPYC).", "Together these used 55 vCPU-minutes."]}}